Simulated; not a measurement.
{"formula": "Al2Si2O7", "space_group": "C2/m", "property": "point defect", "of": {"defect": "Al vacancy"}, "method": {"name": "r²SCAN supercell at one k-point, searched from several starting structures in PBEsol, corrected for its size, and set against HSE06's band edges", "program": "VASP 6.6.1, with our DFT code for the band edges and the permittivity, and pydefect 0.10.1 for the correction"}, "notes": ["Charges from +3 to −3 were calculated, in a supercell of 88 atoms whose images lie 9.7 Å apart. There, at one mean-value k-point, away from Γ, VASP relaxed 51 defect structures with PBEsol, and then, with r²SCAN, the best at each charge that the defect held. A relaxation stops, often at its first step in the second functional, once it is predicted to gain under 4 meV more in the first or 8 meV in the second, and that gain is counted. One that runs out of steps may have up to 50 meV left. The size correction (after Kumagai and Oba) uses a static permittivity of 7.7 to 18.7 by axis.", "Only the nearest neighbours are listed, so longer bonds may be left out.", "The remaining notes are on the crystal's structure and ground state.", "The gap in r²SCAN is typically 20 to 30% too narrow, by our tests."], "caution": "Some of these results are doubtful; see the notes after them.", "values": {"stable_charges": null, "transition_levels": null, "formation_energy_with_fermi_level_at_valence_band_top_eV": null, "formation_energy_with_fermi_level_in_mid_gap_eV": null}, "structure": {"cell": {"a": 6.014, "b": 7.963, "c": 4.63, "beta": 104.07}, "sites": [["Al", "4g", 0, 0.3137, 0], ["Si", "4i", 0.233, 0, 0.4004], ["O", "2c", 0, 0, 0.5], ["O", "4i", 0.413, 0, 0.7333], ["O", "8j", 0.2307, 0.1702, 0.2038]], "relaxed_in": "r²SCAN", "starting_structure": "a calculated one from the Open Quantum Materials Database"}, "ground_state": {"method": "r²SCAN", "program": "our DFT code", "energy_above_hull_meV_per_atom": 81, "magnetic_order": "none"}, "notes_on_the_results": {"notes": ["The perfect crystal gains by a distortion that a defect or a carrier set off in another calculation, so it is probably unstable at 0 K, and these numbers are for the undistorted form.", "The band edges are HSE06's, by our DFT code, 7.3 eV apart. Aligned by the mean electrostatic potential, HSE06's valence-band top lies 0.89 eV below r²SCAN's, and its conduction-band bottom 0.18 eV above r²SCAN's, whose gap is 6.23 eV with the supercell's settings. Unless it is said below, a deep level stays put while those edges move, so its depth changes by that edge's shift.", "The defect's levels aren't settled, since at a charge of +1, 0, −1, −2 and −3 the whole cell rearranged. Started from the same rearrangement, the perfect supercell gains nothing that matters in PBEsol, so the rearrangement is the defect's own, and reaches too far for this cell.", "The study goes on without counting those runs of the defect, so none of the numbers below is settled. That leaves no calculated state at a charge of −1, −2 and −3, though one there may be stable. It may lie far lower, so any formation energy below may be far too high, and any charge beyond those that were calculated is a guess. As the Fermi level rises through the gap, the defect's charge goes from +2 to +1, then 0. (+2/+1) lies 1.20 eV above the valence-band top and 6.09 eV below the conduction-band bottom. (+1/0) lies 2.29 eV above the valence-band top and 5.00 eV below the conduction-band bottom.", "At a charge of 0, with one unpaired electron and 85% of the atoms' spin on two O, its 6 nearest O (at first 1.87 to 2.07 Å away) move by 0.2 to 0.5 Å outwards, and two O have formed a bond of 1.52 Å. At a charge of +1, one O atom nearby moves 2.4 Å, into the empty site, and then has 2 O at 1.47 Å. At a charge of +2, with one unpaired electron and 70% of the atoms' spin on two O, one O atom nearby moves 1.0 Å towards the site, and then has 1 O at 1.20 Å, while 10 other O atoms move 0.5 to 0.9 Å.", "Formation energy, not settled: 5.02 eV with the Fermi level in mid-gap (1.52 eV at the valence-band top and 5.02 eV at the conduction-band bottom), under the conditions of growth that favour the defect most, with a chemical potential, counted from the element at 0 K, of −6.64 eV for Al, in equilibrium with O₂ gas at 1000 K and 1 bar, solid SiO₂ from the Materials Project and solid Al₂SiO₅ from the Materials Project. Under the conditions that favour it least, it costs 5.15 eV more. These energies put the crystal 81 meV per atom above its competing phases of other formulas, so it is taken as level with them, which narrows the chemical potentials' range or fixes them.", "At a charge of +1 the defect can capture an electron from the conduction-band bottom, which frees 5.00 eV. Its luminescence isn't settled, since its levels aren't, so these numbers are only for information. The atoms then rearrange, by 17.3 amu^½ Å in mass-weighted distance, and give 4.60 eV to phonons, so the emission peaks at 0.40 eV. Of that relaxation, 0.48 eV is the correction for the cell's size, mostly for the ions' polarisation beyond it. The motion and its forces are only those within the cell. An atom moves by 1.5 Å or more, so that distance is too long if a like site lies nearer. By the forces that set off that motion, the phonons' mean energy is 64 meV, and so the Huang–Rhys factor is 71. That makes the band 1.28 eV wide at half its height in the cold, and 1.39 eV at 300 K. The two states' parabolas cross 0.01 eV up, which is the classical barrier to capture without light. Any error in HSE06's gap passes into these energies.", "At a charge of +3, +1, 0, −1, −2 and −3 at least one starting structure didn't settle, or rearranged the whole cell, and is left out. At a charge of −1 or above, the vacancy's holes can bond the anions around it in many ways. So further starting structures brought those anions together, or moved one towards the empty site. The most promising new structures, if any, were also relaxed in r²SCAN, and count where it finds them clearly lower. A still lower one isn't ruled out.", "These further numbers aren't settled. States at a charge of +1, 0, −1, −2 and −3 aren't counted, since the whole cell rearranged. If they are counted, then by r²SCAN's own states, at +3, +2, +1, 0, −1, −2 and −3, (+2/+1) lies 0.90 eV above the valence-band top, (+1/−1) lies 1.89 eV above the valence-band top, (−1/−2) lies 2.32 eV above the valence-band top, (−2/−3) lies 2.61 eV above the valence-band top and the uncounted state at a charge of 0 misses being stable by 0.13 eV. The formation energy in mid-gap is then 0.18 eV, under the conditions of growth that favour the defect most.", "The remaining notes are on the crystal's structure and ground state.", "Another structure of this formula, one from the Materials Project in space group C2/c, lies 73 meV per atom below the crystal."], "on_the_method": {"known_error": "This sort of defect wasn't checked systematically, but donors' levels deeper than 0.1 eV were 0.4 eV from measured ones on average, and anion vacancies' 0.6 eV; formation energies were 0.5 eV off for Schottky and Frenkel pairs, nearly all in halides, and a like calculation of neutral oxygen vacancies was 0.8 eV off."}}, "run_times": {"this_property": ["Our DFT code, r²SCAN single point (11 atoms, 80 k-points): 5 s on 4 vCPUs (AMD EPYC).", "Our DFT code, HSE06 single point with band energies (11 atoms, 48 k-points, bands at 1 k-point): 17 s on 16 vCPUs (AMD EPYC).", "Our DFT code, r²SCAN single point with band energies (11 atoms, 192 k-points, bands at 4 k-points): 8 s on 4 vCPUs (AMD EPYC).", "Our DFT code, r²SCAN DFPT Γ-point phonons, permittivity and Born charges with their ground state (11 atoms, 80 k-points, further k-points of its own for the field's response): 12 s on 16 vCPUs (AMD EPYC).", "pydefect, finite-size charge corrections, 64 runs: 2 to 3 s each on 4 vCPUs, summing to 2.6 min.", "Its runs, timed or not, include those on the perfect crystal, and any on an element, but not those behind its hull of competing phases."]}}